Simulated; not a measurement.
{"film": "amorphous In–Ga–Mg oxide (In:Ga:Mg = 1:1:1)", "defect": "a proton", "series": "Protons in whole cells of amorphous oxides, from film to film", "method": "Plane-wave PAW DFT in our DFT code, at the one k-point (¼, ¼, ¼) and at the film's own fixed lattice. r²SCAN found the structures, with the middle of a smooth cutoff at 330 eV in the searches and then at 540 eV. HSE06, DD-PBE0 and HISS are single points at those structures, at 510 eV. DD-PBE0 has 1/ε∞ = 0.3 of exact exchange, by the film's calculated ε∞, and HISS is a double range-separated hybrid. An even number of electrons was relaxed without spin, and then tested for a lower magnetic state in r²SCAN, but not in the hybrids. \"HSE06, relaxed\" has each structure converged again in HSE06. The search alone was at the k-point (½, ½, ½). A site is named by the metals about its O in the perfect film. The proton was relaxed from three starts on every O, and from more on the lower ones, with no anneal of the film. The hydride was relaxed in holes throughout the cell, and again about the lowest. A minimum or a hop wasn't kept if its atoms that move over 0.5 Å are 20 or more, and form a chain across the cell, and so join their own images. A glass can relax for good when it's disturbed. So at low or limiting minima the defect was undone and the film relaxed, and any gain of over 0.05 eV was added back there, and at each minimum that is nearer to that film than to the first. That test can miss a gain, so a low site may still owe some of its depth to one. It can also find a gain that a form hadn't taken, which puts that form too high. At −1, H was also searched throughout the cell as a hydroxyl beside two electrons that metals trap, mostly by drawing two metals together as the O between them made way, or by making room for a lone pair on any Sn, Sb or Ge. That search was at (¼, ¼, ¼), and passed over any form whose undoing left the glass itself lower. Each such form has its own correction for images. It had no hops, so how fast it arises is unknown. The table's energies are r²SCAN single points at 540 eV on the search's structures. An O's lowest minimum may also be one that the search for hops came upon, and the low sites were searched hardest. The cell's lowest were relaxed again at 540 eV. A formation energy has the Fermi level at the same method's conduction edge, with the atoms at rest, counts O from ½O₂ and H from ½H₂, and has Kumagai and Oba's correction for a charge's images, as the mean over the cell's converged structures at that charge. The level is the Fermi level at which the lowest forms that were found at the two charges tie, wherever they lie in the cell. It's counted from that edge, so one in the gap is negative. Lengths, charges and harmonic wavenumbers are r²SCAN's. A metal counts as bonded to O and to H within 2.65 and 2.45 Å for In, 2.35 and 2.2 Å for Ga and 2.65 and 2.45 Å for Mg. A bond to O is broken or made if it passes that by 0.15 Å on both sides.", "film's_making": "The film is modelled by 6 cubic and periodic cells of 154 atoms, with no surface and no hydrogen of their own. They're fully oxidised (In at +3, Ga at +3, Mg at +2), so no cation dopes them, and they have no carriers. A learned potential cooled each from a melt, at 30 K/ps from 1,900 to 700 K, at no pressure. Its cations began mixed at random, and cells so small can't show whether they would separate. r²SCAN relaxed the cells to zero pressure, though a cube keeps a shear stress, mostly of 1 to 2 GPa, and aged them: it put a vacancy (neutral, and +2) or a proton at each O, or a hydride beside each metal atom, relaxed, undid that and relaxed again, and kept forms that were over 0.04 eV lower with no O–O or metal–metal bond. A wider search can still find lower ones. A sputtered or ALD film isn't made so, and its structure may differ.", "known_errors": "The following tests are of the same methods in amorphous In–Ga–Zn oxides, and not in this film. In six cells of different compositions, r²SCAN's search for the proton went on with more starts at every O and about 70% more hops, which lowered the lowest site in one, by 0.06 eV. An anneal by a learned potential, of 32 ps at up to 900 K, then led to a deeper site in two, by 0.12 and 0.18 eV (9 and 15% of the long-range barrier), or in all six, by up to 0.5, if changes that span the cell count. None of those cells was of lowered density. Some of a site's depth in a hybrid may be a gain of the film's that r²SCAN lacks. The remaining tests were of defects at single sites in such films. Forms in five compositions were relaxed again in cells eight times as large, in r²SCAN at the lower cutoff and with no new search. Some bare vacancies then gave their electrons to the band, and fell by 0.4 to 1.5 eV (30% of r²SCAN's gap or more), so the small cell can hold forms that a film wouldn't. They were all three neutral ones whose filled level lay within 0.3 eV of the conduction edge, three of 13 from there to 0.7, and seven of nine at +1 within 0.6, but none of 13 deeper forms. With electrons kept at the defect, 39 levels moved by 0.05 eV (root mean square; 4% of that gap), and 81 formation energies by 0.06, but 20 others, in which more than five atoms move over 0.5 Å, by 0.18 (15%). At the same structures, 16 r²SCAN levels differed in VASP by 0.04 eV, and 40 formation energies by 0.07 (root mean squares; 3 and 5% of the gap). From each method's conduction edge, 29 levels lay on average 0.57 eV higher in r²SCAN than in the RPA with G₀W₀'s edge, and 0.40 higher in HSE06 (19 and 14% of G₀W₀'s gap). DD-PBE0's and HISS's differed from the RPA's by 2 and 5% of it (root mean squares), though their gaps are 17% wider. Those tests were made before the hydroxyl was searched at −1. With about twice the starts its energy stayed within 0.05 eV at 17 of 24 sites, fell at six, by up to 0.3 eV (about 25% of r²SCAN's gap), and rose at one, by 0.4. A site then also starts from the whole cell's other minima, which lowered about one in eight, by a median of 0.3 eV and up to 1.2. Others may be missed by as much. In cells eight times as large, 20 forms with two electrons trapped beside one H were relaxed again too. Five of the nine whose filled level lay over r²SCAN's conduction edge or within 0.3 eV of it gave them to the band, but none of 11 deeper ones. With their electrons kept, their levels moved by 0.05 eV (root mean square; 3% of r²SCAN's gap). With the hydroxyl, 13 r²SCAN levels differed in VASP by 0.02 eV (2% of the gap), and 11 lay on average 0.57 eV over the RPA's, HSE06's 0.36 over, DD-PBE0's 0.04 under and HISS's 0.06 over (19, 12, 1 and 2% of G₀W₀'s gap). The correction for images puts its whole charge at the H, which by a model of two point charges lowers its level by about 0.02 eV.", "lab_check": "Nothing that this method gives for defects in this film has been checked against measurements. Against six measured amorphous oxides with Sn or Mg, HSE06's gaps were on average 31% too narrow, and HISS's and DD-PBE0's 12 and 15% off (root mean squares). What follows is of the same method in oxides of In, Ga and Zn alone. We found no measured thermodynamic level or formation energy of this defect in an amorphous film, so those and their trends with composition are unchecked. r²SCAN and HSE06 make H a shallow donor in crystalline ZnO, In₂O₃ and β-Ga₂O₃, as H or muonium is observed to be, while DD-PBE0 and HISS put its (+1/−1) level 0.3 eV under β-Ga₂O₃'s conduction edge. In dense amorphous InGaZnO₄ each method makes the lowest H⁺ stabler than the lowest H⁻ up to the conduction edge, in all eight cells, and in HSE06 no neutral atom was stable at any of 58 sites, as measured carriers and muons imply. A hydroxyl beside two trapped electrons, which was searched after that check, is stabler than the cell's lowest H⁺ at the edge in one of them in DD-PBE0 and HISS, and in none in r²SCAN or HSE06. With no bar set, H⁻'s filled level there (at the 50 or so sites where it stood out from the valence band) was on average 27% shallower in HSE06 than a measured state that grows with H but may be OH's, and 3 to 6% deeper in HISS and DD-PBE0. Five of hydrogen's harmonic wavenumbers in crystalline ZnO and In₂O₃ were 5.3% from measured ones in r²SCAN (root mean square, with the stretches' anharmonicity taken out), which just misses our bar of 5%. HSE06's gap of amorphous InGaZnO₄ is 21% under measured ones, and DD-PBE0's and HISS's are 8 to 9% over.", "cell": {"name": "cell 5", "atoms": "In22 Ga22 Mg22 O88", "side_Å": 12.51, "film's_density_g/cm³": 5.2, "defects_per_cm³": "5e+20"}, "table_in_r²SCAN": {"columns": "the O and its metals; and at its lowest minimum, H's distances to that O and to the next in Å, the furthest move of an atom of the film in Å, and the energy. Energies are in eV, over the table's lowest.", "rows": ["66 InGaMg2 1.019 1.62 0.3 1.96", "67 In2GaMg 1.025 1.57 0.7 0.75", "68 InGaMg 1.023 1.53 0.3 1.01", "69 Ga2Mg2 1.007 1.71 0.5 2.07", "70 In2Mg2 0.976 1.98 1.6 1.15", "71 In2Mg3 0.985 1.82 0.8 1.13", "72 Ga2Mg 0.974 2.24 0.6 0.69", "73 InGaMg 1.037 1.50 0.3 1.04", "75 In2GaMg 1.009 1.59 1.0 0.84", "76 InGaMg 0.968 2.38 0.3 1.40", "77 In3Mg 0.969 2.50 0.9 1.20", "78 In3Mg 1.002 1.73 0.4 1.76", "79 Mg4 0.979 1.90 0.8 0.42", "80 Ga2Mg 0.989 1.87 0.8 0.85", "81 In2Ga 0.972 1.98 0.4 1.31", "82 In2GaMg 1.004 1.67 0.6 1.99", "83 InGaMg2 0.990 1.75 0.5 1.85", "84 Ga2Mg 0.972 2.79 0.3 1.99", "85 InGaMg2 0.963 2.45 1.3 0.64", "86 InMg2 0.996 1.74 0.2 0.37", "87 GaMg3 0.985 1.79 1.5 1.00", "88 In2GaMg 0.975 2.32 1.6 0.95", "89 In2Mg2 1.007 1.77 0.8 1.63", "90 In2Ga 0.981 1.88 0.6 0.75", "91 Ga2Mg 1.060 1.52 0.8 1.28", "92 InGa2Mg 0.988 1.85 0.7 1.58", "93 Ga2Mg 0.967 2.29 0.8 1.62", "94 In3Ga 0.982 2.05 0.6 1.46", "95 InGa2 0.977 2.04 0.6 0.78", "96 InGaMg2 0.982 1.89 1.4 1.14", "97 InGa2 0.998 1.62 0.8 2.45", "98 InGaMg2 1.006 1.60 0.4 0.87", "99 InGaMg 0.969 2.44 0.2 1.98", "100 In2GaMg 0.972 2.38 0.5 1.45", "102 In2GaMg 1.009 1.59 0.3 1.10", "103 In2Mg2 0.992 1.81 0.3 1.39", "104 In2GaMg 1.012 1.51 0.5 2.04", "105 Ga2Mg2 0.991 1.72 0.5 2.15", "106 Ga2Mg2 1.005 1.73 0.8 1.93", "107 InGaMg2 0.984 1.81 0.8 1.52", "108 GaMg2 0.996 1.64 1.1 0.00", "109 In2GaMg 1.014 1.61 0.6 0.73", "110 GaMg2 0.991 1.81 0.9 0.86", "111 In3Mg 1.010 1.57 0.4 1.11", "112 InGaMg 0.966 2.20 0.8 0.52", "113 In2Mg2 0.989 1.99 0.4 1.26", "114 In3Ga 1.016 1.58 0.4 1.84", "115 In2GaMg 0.977 2.01 1.5 1.32", "116 InGa2 0.990 1.98 0.4 1.78", "117 GaMg3 0.990 1.86 0.9 0.98", "118 In2GaMg 0.974 2.28 1.0 1.63", "119 InGa2 0.973 2.67 0.4 1.69", "120 InGa2Mg 1.055 1.41 0.6 0.97", "121 InGaMg 1.045 1.53 0.5 1.51", "122 InGaMg2 0.980 1.78 0.8 1.63", "123 In2Ga 0.973 2.06 1.1 1.31", "124 InGa2Mg 1.038 1.46 0.9 1.27", "125 InGaMg 1.039 1.58 0.3 1.24", "126 InMg3 1.005 1.58 1.0 1.46", "127 In3 0.976 1.84 0.3 1.06", "128 InGa2 1.008 1.58 0.3 2.16", "129 In3Ga 0.979 2.01 1.0 1.72", "130 In2GaMg 0.981 1.83 1.0 1.05", "131 GaMg2 0.979 2.04 0.5 1.44", "132 In2Mg2 1.004 1.68 0.4 1.75", "133 In2Ga 1.056 1.43 0.5 1.17", "134 In2Ga 1.018 1.63 0.5 1.40", "135 InGa2Mg 0.978 2.15 0.6 2.00", "136 In2GaMg 1.013 1.56 1.1 2.02", "137 InGaMg 0.989 1.57 0.9 1.27", "138 In2Mg2 1.004 1.57 0.8 1.66", "139 InGaMg2 0.975 2.41 0.4 1.71", "140 In3Mg 0.998 1.77 1.1 1.67", "141 InGaMg 0.985 1.94 0.8 0.81", "142 In2Ga 0.989 1.78 0.8 1.07", "143 Ga2Mg 1.037 1.57 1.0 1.57", "144 InGaMg 1.032 1.55 1.0 1.05", "145 InGaMg2 0.969 2.40 0.8 1.46", "146 InGaMg 0.995 1.66 0.3 1.08", "147 InGa2Mg 0.983 2.09 0.9 1.15", "148 In2GaMg 1.018 1.52 0.6 1.84", "149 InGaMg2 0.978 2.36 0.6 2.00", "150 GaMg3 0.975 1.98 1.3 1.15", "151 In2Ga 0.975 2.57 0.3 1.25", "152 InGaMg 0.978 2.26 1.1 1.27", "153 In2GaMg 1.074 1.44 0.6 1.84"], "mean_eV": 1.35, "standard_deviation_eV": 0.47, "mean_by_metals_eV": {"GaMg2": "0.77 at 3 sites", "GaMg3": "1.04 at 3 sites", "In2Ga": "1.18 at 7 sites", "InGaMg": "1.18 at 12 sites", "Ga2Mg": "1.33 at 6 sites", "InGa2Mg": "1.39 at 5 sites", "In2GaMg": "1.40 at 14 sites", "In3Mg": "1.43 at 4 sites", "In2Mg2": "1.48 at 6 sites", "InGaMg2": "1.48 at 10 sites", "In3Ga": "1.67 at 3 sites", "InGa2": "1.77 at 5 sites", "Ga2Mg2": "2.05 at 3 sites"}}, "O_on_which_no_minimum_was_kept": {"In3Mg": 1, "InGa2": 1}, "cell's_gap_eV": {"r²SCAN": 1.87, "HSE06": 2.89, "DD-PBE0": 4.07, "HISS": 3.83, "HSE06, relaxed": 2.95}, "lowest_at_charge_+1": [{"site": "O 108 (GaMg2)", "its_metals_in_the_perfect_film_(and_how_many_O_each_has)": "Ga at 1.76 Å (4 O), Mg at 1.90 Å (5 O), Mg at 1.98 Å (5 O)", "hydrogen_is": "a hydroxyl", "hydrogen": [{"nearest_O_Å": 0.996, "next_O_Å": 1.64, "between_those_O_Å": 2.62, "nearest_O's_metals": "Ga at 1.84 Å (4 O), Mg at 1.91 Å (5 O)", "Bader_charge_e": 0.64}], "H's_wavenumbers_cm⁻¹": [3091, 1222, 823], "film's_change": {"furthest_move": "O by 1.11 Å", "move_over_0.5_Å": "3 O and 1 Mg", "bonds_broken": "1 In–O and 2 Mg–O", "bonds_made": "1 In–O and 2 Mg–O"}, "atoms_within_3.5_Å_xyz": "H 0.00 0.00 0.00; O 0.12 0.45 0.88; O -0.08 -0.99 -1.31; Ga -1.39 0.13 1.87; Mg 1.95 0.71 1.37; O -2.67 0.46 0.60; Ga -0.53 -2.72 -0.86; O 2.75 0.94 -0.53; O 2.26 -1.43 1.58; Ga -0.22 -0.83 -3.13; In 2.64 -0.73 -1.81; O -1.28 -1.53 2.63; O 0.50 -3.31 0.53; O -2.32 -2.59 -0.12; Mg 0.52 -2.46 2.43", "formation_energy_eV": {"r²SCAN": -1.24, "HSE06": -1.18, "DD-PBE0": -0.72, "HISS": -0.91, "HSE06, relaxed": -1.15}}, {"site": "O 108 (GaMg2)", "its_metals_in_the_perfect_film_(and_how_many_O_each_has)": "Ga at 1.76 Å (4 O), Mg at 1.90 Å (5 O), Mg at 1.98 Å (5 O)", "hydrogen_is": "a hydroxyl", "hydrogen": [{"nearest_O_Å": 0.996, "next_O_Å": 1.64, "between_those_O_Å": 2.63, "nearest_O's_metals": "Ga at 1.83 Å (4 O), Mg at 1.91 Å (5 O)", "Bader_charge_e": 0.64}], "H's_wavenumbers_cm⁻¹": [3095, 1224, 824], "film's_change": {"furthest_move": "O by 1.21 Å", "move_over_0.5_Å": "4 O and 3 Mg", "bonds_broken": "2 In–O and 3 Mg–O", "bonds_made": "1 In–O and 4 Mg–O"}, "atoms_within_3.5_Å_xyz": "H 0.00 0.00 0.00; O 0.13 0.49 0.85; O -0.20 -1.03 -1.26; Ga -1.32 0.07 1.89; Mg 1.96 0.67 1.37; O -2.66 0.39 0.66; Ga -0.57 -2.77 -0.85; O 2.79 0.92 -0.52; O 2.30 -1.40 1.50; Ga -0.20 -0.86 -3.08; O -1.20 -1.60 2.64; In 2.74 -0.78 -1.77", "formation_energy_eV": {"r²SCAN": -1.12, "HSE06": -1.04, "DD-PBE0": -0.59, "HISS": -0.77, "HSE06, relaxed": -1.01}}], "lowest_H⁻_at_charge_−1,_from_158_starts": [{"hydrogen_is": "H on metal", "hydrogen": [{"nearest_O_Å": 2.532, "its_metals": "In at 1.85 Å (4 O), In at 1.95 Å (5 O)", "Bader_charge_e": -0.42}], "H's_wavenumbers_cm⁻¹": [1428, 1042, 687], "film's_change": {"furthest_move": "Ga by 0.83 Å", "move_over_0.5_Å": "1 Ga and 1 O", "bonds_broken": "1 In–O and 1 Ga–O", "bonds_made": "1 Ga–O"}, "atoms_within_3.5_Å_xyz": "H 0.00 0.00 0.00; In -1.60 0.74 0.56; In 1.01 1.22 -1.14; O -1.47 1.49 -1.43; O 0.30 -2.34 -1.00; O 2.63 0.15 -0.16; O 0.89 1.95 1.55; O -2.10 -0.82 1.79; O 1.08 -0.44 -2.63; Mg 2.21 -1.64 -1.09; Mg 2.50 0.88 1.69; Ga -0.18 -1.78 -2.69; O 1.61 -0.51 2.81; In 1.61 -2.42 1.95", "formation_energy_eV": {"r²SCAN": 0.63, "HSE06": 0.46, "DD-PBE0": -0.04, "HISS": 0.1, "HSE06, relaxed": 0.43}}, {"hydrogen_is": "H on metal", "hydrogen": [{"nearest_O_Å": 2.809, "its_metals": "In at 1.76 Å (4 O)", "Bader_charge_e": -0.41}], "H's_wavenumbers_cm⁻¹": [1662, 618, 474], "film's_change": {"furthest_move": "O by 0.96 Å", "move_over_0.5_Å": "3 O and 1 Ga", "bonds_broken": "1 In–O", "bonds_made": "2 Ga–O and 1 Mg–O"}, "atoms_within_3.5_Å_xyz": "H 0.00 0.00 0.00; In -0.87 -0.85 1.27; Mg 1.09 0.90 -2.42; O 1.85 -0.87 -1.93; O 2.38 -0.14 1.51; O 2.09 1.82 -0.85; O -1.79 -2.29 -0.15; O -0.33 0.56 2.84; Mg 2.91 -0.27 -0.36; Ga 1.37 1.05 2.48; O -2.92 -0.31 1.43; O 1.07 -3.17 -0.04; O -0.52 2.02 -2.69; Mg 2.14 -2.11 1.69; O -3.08 0.03 -1.57; In -0.35 -3.11 -1.54", "formation_energy_eV": {"r²SCAN": 0.78, "HSE06": 0.7, "DD-PBE0": 0.22, "HISS": 0.44, "HSE06, relaxed": 0.66}}], "level_(+1/−1)_with_H⁻_alone_at_−1,_from_the_conduction_edge_eV": {"r²SCAN": 0.93, "HSE06": 0.82, "DD-PBE0": 0.34, "HISS": 0.51, "HSE06, relaxed": 0.79}, "methods_agree_on_its_sign": true, "lowest_hydroxyls_beside_two_trapped_electrons_at_charge_−1,_from_217_starts": [{"hydrogen_is": "a hydroxyl", "hydrogen": [{"nearest_O_Å": 0.978, "next_O_Å": 1.84, "between_those_O_Å": 2.79, "nearest_O's_metals": "Mg at 2.00 Å (6 O), In at 2.20 Å (4 O)", "Bader_charge_e": 0.6}], "trapped_electrons": {"of_the_highest_filled_level": "In with 3 O has 24% (and gains 0.75 e), In with 4 O has 13% (and gains 0.39 e)", "closest_of_those_metals": "In–In at 2.85 Å, against 3.82 in the perfect film"}, "H's_wavenumbers_cm⁻¹": [3443, 981, 847], "film's_change": {"furthest_move": "O by 2.38 Å", "move_over_0.5_Å": "5 O, 1 In and 1 Ga", "bonds_broken": "5 In–O, 1 Ga–O and 1 Mg–O", "bonds_made": "1 In–O, 1 Ga–O and 2 Mg–O"}, "atoms_within_3.5_Å_xyz": "H 0.00 0.00 0.00; O 0.96 -0.11 0.18; O -1.76 -0.33 -0.41; In 1.26 -2.29 0.04; Mg 2.34 0.54 -1.11; O 0.98 1.93 -1.74; O -1.34 2.49 0.25; Ga -2.32 -1.38 1.00; Ga 0.30 2.90 -0.42; Ga -2.71 1.41 -0.38; In 0.45 -1.53 2.67; Mg -1.58 -1.80 -2.00; O 0.33 -2.51 -1.83; O -1.60 -0.87 2.65; In -0.18 1.06 -3.23", "formation_energy_eV": {"r²SCAN": 0.1, "HSE06": -0.22, "DD-PBE0": -0.69, "HISS": -0.47, "HSE06, relaxed": -0.3}}, {"hydrogen_is": "a hydroxyl", "hydrogen": [{"nearest_O_Å": 0.997, "next_O_Å": 1.72, "between_those_O_Å": 2.72, "nearest_O's_metals": "Mg at 2.01 Å (4 O), In at 2.19 Å (6 O), Mg at 2.31 Å (5 O)", "Bader_charge_e": 0.6}], "trapped_electrons": {"of_the_highest_filled_level": "Ga with 3 O has 20% (and gains 0.60 e), Ga with 3 O has 20% (and gains 0.58 e)", "closest_of_those_metals": "Ga–Ga at 2.45 Å, against 2.97 in the perfect film"}, "H's_wavenumbers_cm⁻¹": [3076, 1154, 996], "film's_change": {"furthest_move": "O by 1.82 Å", "move_over_0.5_Å": "2 O, 1 Ga, 1 In and 1 Mg", "bonds_broken": "1 In–O, 2 Ga–O and 1 Mg–O", "bonds_made": "4 In–O and 1 Mg–O"}, "atoms_within_3.5_Å_xyz": "H 0.00 0.00 0.00; O -0.87 0.35 0.34; O 1.53 -0.64 -0.48; In -1.67 -1.54 1.10; Mg 2.23 0.54 1.07; Mg -1.80 1.55 -0.97; Mg 1.33 -0.09 -2.42; Mg -0.48 2.24 1.60; O -0.58 -2.73 -0.39; Ga 1.26 -2.48 -0.44; O 1.05 1.35 2.52; O -0.62 3.04 -0.30; O -0.17 -2.07 2.55; O 2.23 2.50 0.27; O -0.26 -1.17 -3.14", "formation_energy_eV": {"r²SCAN": 0.23, "HSE06": 0.09, "DD-PBE0": -0.37, "HISS": -0.15, "HSE06, relaxed": 0.04}, "notes": ["The film doesn't go back once this form is undone, but in r²SCAN stays 0.57 eV over where it began, which could hide a gain of its own."]}, {"hydrogen_is": "a hydroxyl", "hydrogen": [{"nearest_O_Å": 0.984, "next_O_Å": 1.79, "between_those_O_Å": 2.71, "nearest_O's_metals": "Ga at 1.94 Å (4 O), In at 2.20 Å (6 O)", "Bader_charge_e": 0.61}], "trapped_electrons": {"of_the_highest_filled_level": "Ga with 3 O has 25% (and gains 0.78 e), In with 5 O has 14% (and gains 0.38 e)", "closest_of_those_metals": "Ga–In at 2.60 Å, against 3.22 in the perfect film"}, "H's_wavenumbers_cm⁻¹": [3339, 1138, 767], "film's_change": {"furthest_move": "O by 2.18 Å", "move_over_0.5_Å": "6 O, 1 Mg and 2 In", "bonds_broken": "4 In–O, 1 Ga–O and 2 Mg–O", "bonds_made": "4 In–O, 2 Ga–O and 5 Mg–O"}, "atoms_within_3.5_Å_xyz": "H 0.00 0.00 0.00; O -0.05 0.71 -0.68; O -0.70 -1.13 1.20; Ga -0.46 0.26 -2.53; In -1.90 -1.77 -0.45; In -0.84 2.54 0.24; Ga -1.47 -0.02 2.39; O 0.21 -2.93 -0.48; Mg 0.79 -2.48 1.46; O -1.48 -1.26 -2.44; O 1.51 2.52 1.18; Ga 1.96 -2.32 -1.12; O -1.81 1.81 2.01; O 2.59 -1.99 0.59; In 2.46 2.33 -0.78", "formation_energy_eV": {"r²SCAN": 0.39, "HSE06": 0.33, "DD-PBE0": -0.08, "HISS": 0.28, "HSE06, relaxed": 0.29}, "notes": ["The film doesn't go back once this form is undone, but in r²SCAN stays 2.43 eV over where it began, which could hide a gain of its own."]}], "that_level_with_the_lower_of_H⁻_and_a_hydroxyl_beside_two_trapped_electrons_eV": {"r²SCAN": 0.67, "HSE06": 0.48, "DD-PBE0": 0.02, "HISS": 0.22, "HSE06, relaxed": 0.43}, "methods_agree_on_that_one's_sign": true, "notes": ["The defect was undone at 33 minima of charge +1, and the film gained under 0.05 eV at each."], "run_times": ["rough r²SCAN relaxations of a search, in our DFT code, 131 runs (154 to 155 atoms): 125 to 2,335 s each on 4 vCPUs (AMD EPYC, Intel Xeon).", "r²SCAN single points at the search's sites, with the search for lower states, in our DFT code, 4 runs (155 atoms): 53 to 87 s each on one H100.", "r²SCAN relaxation and single point, in our DFT code, 10 runs (154 to 155 atoms): 135 to 532 s each on 8 vCPUs (AMD EPYC, Intel Xeon).", "single points in HSE06, DD-PBE0, HISS, with the search for lower states, in our DFT code, 22 runs (154 to 155 atoms): 36 to 92 s each on one H100.", "HSE06 relaxation and single point, in our DFT code, 8 runs (154 to 155 atoms): 22 to 32 s each on one H100.", "single points in r²SCAN, HSE06, DD-PBE0, HISS, with the search for lower states, in our DFT code (154 atoms): 167 s on one H100.", "single points in HSE06, with the search for lower states, in our DFT code (154 atoms): 32 s on one H100.", "the whole cell's rough r²SCAN force constants, by finite differences, in our DFT code, 16 runs (155 atoms): 114 to 233 s each on one H100.", "r²SCAN saddle search and single point, in our DFT code, 14 runs (155 atoms): 152 to 558 s each on 8 vCPUs (AMD EPYC, Intel Xeon).", "HSE06 saddle search and single point, in our DFT code, 14 runs (155 atoms): 25 to 38 s each on one H100.", "the molecule H₂ in each method, in our DFT code (2 atoms): 104 s on 8 vCPUs (AMD EPYC).", "r²SCAN force constants by finite differences, in our DFT code, 7 runs (155 atoms): 228 to 1,165 s each on 8 vCPUs (Intel Xeon)."]}